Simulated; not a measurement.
{"formula": "Sr3AsN", "space_group": "Pnma", "property": "band gap under pressure", "method": {"name": "r²SCAN+rVV10, from cells of slightly less and more volume with the shape and atoms relaxed, at 0 K", "program": "our DFT code", "known_error": "In our tests of r²SCAN on nine mostly stiff crystals without moments, the gap's dE/d ln V was on average 1.0 eV from the measured one and its dE/dP 7 meV per GPa, though a soft crystal's error per GPa can be many times that."}, "notes": ["The remaining notes are on the crystal's structure and ground state.", "The gap in r²SCAN+rVV10 is typically 20 to 30% too narrow, by our tests."], "structure": {"cell": {"a": 7.204, "b": 10.139, "c": 7.126}, "sites": [["Sr", "4c", 0.0159, 0.25, 0.0636], ["Sr", "8d", 0.21, 0.0336, 0.7096], ["As", "4c", 0.4642, 0.25, 0.9929], ["N", "4a", 0, 0, 0]], "relaxed_in": "r²SCAN+rVV10", "starting_structure": "a calculated one from the Open Quantum Materials Database"}, "values": {"gap_slope_with_pressure_meV_per_GPa": -39.1, "gap_slope_with_log_volume_eV": 2.05, "least_direct_gap_slope_with_log_volume_eV": 2.05, "hydrostatic_bulk_modulus_GPa": 52.5}, "ground_state": {"method": "r²SCAN+rVV10", "program": "our DFT code", "energy_above_hull_meV_per_atom": 0, "band_gap_eV": 1.1, "magnetic_order": "none"}, "notes_on_the_results": {"notes": ["With 2% less and more volume (steps of 0.02 in ln V), and the shape and atoms relaxed, the pressure changes by +1.09 and −1.01 GPa, which is a bulk modulus of 52.5 GPa. Each 1% of volume changes a by 0.39%, b by 0.31% and c by 0.30%.", "The r²SCAN+rVV10 gap changes by −45 meV when squeezed and by +37 meV when stretched, so dE/d ln V is 2.05 eV and dE/dP is −39.1 meV per GPa.", "The gap stays direct, so the least direct gap has nearly the same slope.", "The remaining notes are on the crystal's structure and ground state.", "An estimate puts this formula's other structure higher. It rests on a stored DFT result in VASP's r²SCAN+rVV10, shifted by a fit to the scale of our DFT code's r²SCAN+rVV10. Only the shift depends on a structure that a learned potential relaxed."]}, "run_times": {"this_property": ["Our DFT code, r²SCAN+rVV10 relaxation in a fixed cell, 6 runs (20 atoms, 90 k-points): from 10 s (1 step) to 31 s (4 steps) on 16 vCPUs (AMD EPYC), summing to 2.0 min.", "Our DFT code, r²SCAN+rVV10 single point with band energies, 3 runs (20 atoms, 24 k-points, bands at 33 k-points): 11 to 13 s each on 16 vCPUs (AMD EPYC), summing to 36 s.", "Together these used 42 vCPU-minutes."]}}